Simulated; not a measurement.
{"formula": "DyMo6S8", "space_group": "R-3", "property": "relaxed structure and formation energy", "method": {"name": "r²SCAN", "program": "our DFT code", "known_error": "On compounds of trivalent lanthanides with 4f in the core in our tests, it missed measured volumes by 1.5% and five formation enthalpies by 0.1 eV per atom on average. Its competing phases and elements may have used any of our builds. Put on one zero, their energies agreed within 0.13 meV per atom in nine of ten, but about one magnetic run in fifty ended in another state."}, "notes": ["A learned potential took the relaxation's first steps, and DFT finished it. No distortion of lower symmetry was looked for, except any that an order of spins or orbitals brings, so the crystal may be unstable against one.", "The hull is built from a list of measured and predicted phases of these elements, in the same method. Most of those were relaxed by a learned potential and then loosely by DFT, which in a few left the potential's cell as it was.", "The states at the Fermi level are averaged over about 0.1 eV.", "A label such as S1 counts that element's sites, in the structure's order.", "Our list of phases has no other structure of this formula, so none was compared.", "Dy is calculated as trivalent, with its 4f electrons held in the core, so their moment and levels are left out. Its PAW file is pslibrary's, regenerated with an added f projector that was set by agreement with VASP.", "Holding 4f in the core leaves false steps in formation energy from one lanthanide to the next. The energy above the hull mostly cancels these steps. A frozen 4f shell overstates the lanthanides' contraction."], "values": {"formation_energy_eV_per_atom": -1.065, "energy_above_hull_meV_per_atom": 0, "band_gap_eV": 0.0, "states_at_fermi_level_per_eV_per_atom": 0.37, "unenhanced_sommerfeld_coefficient_mJ_per_K2_per_mol_of_atoms": 0.88, "density_g_per_cm3": 6.07, "volume_Å3_per_atom": 18.14, "magnetic_order_without_4f_moments": "none", "dimensions_of_bonding": 3, "is_polar": false, "nearest_neighbours_Å": {"Mo–S": 2.41, "Dy–S": 2.7}, "neighbours": {"Dy": "8 S (2 at 2.70 and 6 at 2.99 Å) [DyS₈ cube]", "Mo": "5 S at 2.41 to 2.59 Å and 5 Mo (2 at 2.65, 2 at 2.69 and 1 at 3.21 Å)", "S1": "3 Mo at 2.41 Å and 1 Dy at 2.70 Å", "S2": "4 Mo at 2.44 to 2.59 Å and 1 Dy at 2.99 Å"}, "lowest_mixture_of_other_formulas": [{"formula": "MoS2", "space_group": "P6_3/mmc", "share_of_atoms": 0.65, "formation_energy_eV_per_atom": -0.977, "structure_is_from": "the Materials Project"}, {"formula": "Mo", "share_of_atoms": 0.183}, {"formula": "Dy2S3", "space_group": "Ia-3", "share_of_atoms": 0.167, "formation_energy_eV_per_atom": -2.412, "structure_is_by_analogy": true}], "energy_above_that_mixture_meV_per_atom": -28}, "measured": ["Measured: band gap 0 eV (Chevrel phase, a metal, no gap)."], "structure": {"cell": {"a": 9.125, "c": 11.322}, "sites": [["Dy", "3a", 0, 0, 0], ["Mo", "18f", 0.0179, 0.1757, 0.4024], ["S", "6c", 0, 0, 0.2383], ["S", "18f", 0.0022, 0.6221, 0.7489]], "relaxed_in": "r²SCAN", "before_relaxation": {"source": "a calculated one from the Materials Project", "space_group": "R-3", "cell": {"a": 9.123, "c": 11.324}, "sites": [["Dy", "3a", 0, 0, 0], ["Mo", "18f", 0.0179, 0.1759, 0.4023], ["S", "6c", 0, 0, 0.2384], ["S", "18f", 0.0025, 0.6222, 0.7491]]}}, "notes_on_the_results": {"notes": ["Through its 8 S, Dy shares edges with 6 Mo, and corners with 18 Mo. Through its 5 S, Mo shares edges with 1 Dy and 5 Mo, and corners with 3 Dy and 4 Mo (Mo–S–Mo 122 to 132°).", "The formation energy is relative to hcp Dy (taken without spin, though weak 5d moments would lower that metal by about 20 meV per atom in r²SCAN with 4f frozen), bcc Mo and orthorhombic S₈.", "The relaxed crystal is itself among the listed phases, one from the Materials Project, and the Materials Project or the COD lists a sample in its space group.", "No lower state came from starting with parallel spins.", "Its Fermi level lies about 0.2 eV below a gap of about 1.1 eV, with 1 hole between them for every 15 atoms."]}, "run_times": {"relaxation_and_ground_state": ["Our DFT code, r²SCAN single point, 2 runs (15 atoms): 13 s (32 k-points, spin-polarised) and 13 s (128 k-points, light settings) on 4 vCPUs (AMD EPYC).", "Our DFT code, r²SCAN single point, 3 runs (15 atoms): from 7 s (128 k-points, spin-polarised, light settings) to 12 s (432 k-points) on 16 vCPUs (AMD EPYC), summing to 28 s.", "Our DFT code, r²SCAN relaxation (15 atoms, 128 k-points, 7 steps): 10 s on 16 vCPUs (AMD EPYC).", "Our DFT code, r²SCAN single point with band energies (15 atoms, 196 k-points, bands at 148 k-points): 14 s on 16 vCPUs (AMD EPYC).", "Together these used 16 vCPU-minutes."]}}